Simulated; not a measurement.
{"formula": "Sr4Ti3O10", "space_group": "I4/mmm", "property": "dielectric response", "method": {"name": "r²SCAN perturbation theory, at 0 K", "program": "dft"}, "notes": ["The indices and the reflectance, at normal incidence, hold well below the gap and above the vibrations, and the polarisability is by Clausius and Mossotti's relation. A single permittivity is a mean over directions, and the single index and the reflectance follow from the mean electronic permittivity. The principal indices are listed lowest first, and the birefringence is their spread.", "Tensors have x along a and y in the plane of a and b, and a Born tensor is that of the atom at its site's listed position, with a row for each direction of the field. An element's sites are numbered in the structure's order.", "The listed frequencies are harmonic, at Γ and transverse, with each degenerate set given once. Stability away from Γ wasn't calculated.", "The remaining notes are on the crystal's structure and ground state.", "The gap in r²SCAN is typically 20 to 30% too narrow, by our tests."], "caution": "Some of these results are doubtful; see the notes after them.", "structure": {"cell": {"a": 3.905, "c": 28.146}, "sites": [["Sr", "4e", 0, 0, 0.2976], ["Sr", "4e", 0, 0, 0.4315], ["Ti", "2a", 0, 0, 0], ["Ti", "4e", 0, 0, 0.1401], ["O", "4c", 0, 0.5, 0], ["O", "4e", 0, 0, 0.0694], ["O", "4e", 0, 0, 0.2093], ["O", "8g", 0, 0.5, 0.1389]], "relaxed_in": "r²SCAN", "starting_structure": "a calculated one from the Materials Project"}, "values": {"static_permittivity": null, "electronic_permittivity": 5.1, "ionic_permittivity": null, "refractive_index": 2.26, "principal_refractive_indices": [2.231, 2.27, 2.27], "birefringence": 0.039, "reflectance_below_the_gap": 0.149, "electronic_polarisability_Å3_per_formula_unit": 29.6, "static_permittivity_tensor": null, "electronic_permittivity_tensor": [[5.15, 0, 0], [0, 5.15, 0], [0, 0, 4.98]], "born_charges_e": [{"site": "Sr1", "mean": 2.57, "tensor": [[2.35, 0, 0], [0, 2.35, 0], [0, 0, 3.0]]}, {"site": "Sr2", "mean": 2.44, "tensor": [[2.53, 0, 0], [0, 2.53, 0], [0, 0, 2.25]]}, {"site": "Ti1", "mean": 6.79, "tensor": [[7.06, 0, 0], [0, 7.06, 0], [0, 0, 6.26]]}, {"site": "Ti2", "mean": 6.64, "tensor": [[6.93, 0, 0], [0, 6.93, 0], [0, 0, 6.06]]}, {"site": "O1", "mean": -3.12, "tensor": [[-2.0, 0, 0], [0, -5.61, 0], [0, 0, -1.74]]}, {"site": "O2", "mean": -3.0, "tensor": [[-2.01, 0, 0], [0, -2.01, 0], [0, 0, -4.98]]}, {"site": "O3", "mean": -2.76, "tensor": [[-2.02, 0, 0], [0, -2.02, 0], [0, 0, -4.26]]}, {"site": "O4", "mean": -3.08, "tensor": [[-2.01, 0, 0], [0, -5.51, 0], [0, 0, -1.74]]}], "infrared_active_frequencies_cm-1": [51, 91, 141, 145, 171, 174, 176, 239, 251, 275, 283, 505, 517, 522, 539, 703], "permittivity_that_each_adds": null, "other_optical_frequencies_cm-1": [68, 109, 141, 143, 170, 189, 215, 259, 272, 297, 304, 313, 482, 530, 624, 737], "highest_polar_longitudinal_frequency_cm-1": 750}, "measured": ["The measured static permittivity is 76.1, a mean over directions, at room temperature, on a polycrystal (quoted by Orloff et al., arXiv:0902.1572, 2009).", "A static permittivity can change greatly with temperature where a phonon is soft.", "Measured: electronic permittivity 4.7 (powder, infrared reflectivity fit)."], "ground_state": {"method": "r²SCAN", "program": "dft", "energy_above_hull_meV_per_atom": 0, "magnetic_order": "none"}, "notes_on_the_results": {"notes": ["The static permittivity is too unsure to count as a result. It rests on a polar vibration so soft, at 51 cm⁻¹, that a small error in the forces would change it by more than a fifth. As calculated, the static permittivity would be 567 in the plane of a and b and 38.6 along c, with a mean of 391. The polar vibrations' mean frequency, weighted by what each adds and taken over inverse squares, is only roughly 55 cm⁻¹.", "The lowest optical vibration's kinetic energy is 40% O, 32% Ti and 28% Sr, and the highest one's 92% O.", "The structure's symmetry forbids piezoelectricity."], "on_the_method": {"known_error": "In our tests against measurements, in r²SCAN, electronic permittivities over 5, in transition metals' compounds, were typically 16% too high (12 crystals)."}}, "run_times": {"this_property": ["r²SCAN DFPT Γ-point phonons, permittivity and Born charges with their ground state (17 atoms, 81 k-points, 200-point k-mesh for the field's response in a reduced basis): 6.1 min on 16 vCPUs (AMD EPYC)."]}}